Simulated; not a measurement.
{"formula": "CaCuP2O7", "space_group": "P2_1/c", "property": "relaxed structure and ground state", "method": {"name": "PBE", "program": "dft", "in_general": "The crystal is relaxed with density functional theory in a plane-wave PAW code, using PBE, a GGA functional, with spin. DFT starts from a learned potential's guess (PET-MAD or PET-OMat) where that lies near the starting structure, and from the starting structure too where the guess goes far. A few collinear magnetic orders are tried wherever a moment survives, and the relaxation keeps the starting symmetry unless such an order lowers it. All this is at 0 K, for perfectly ordered crystals, without zero-point energy, spin–orbit coupling, a Hubbard U or long-range dispersion forces."}, "structure": {"cell": {"a": 5.311, "b": 8.147, "c": 13.444, "beta": 111.22}, "sites": [["Ca", "4e", 0.0165, 0.1833, 0.2276], ["Cu", "4e", 0.3192, 0.6405, 0.6103], ["P", "4e", 0.3249, 0.2024, 0.0159], ["P", "4e", 0.4133, 0.0274, 0.6668], ["O", "4e", 0.1153, 0.1907, 0.9041], ["O", "4e", 0.1824, 0.0415, 0.7086], ["O", "4e", 0.2502, 0.1019, 0.0996], ["O", "4e", 0.3123, 0.1056, 0.5489], ["O", "4e", 0.3291, 0.6219, 0.7643], ["O", "4e", 0.3783, 0.6667, 0.4722], ["O", "4e", 0.5014, 0.6488, 0.1562]], "relaxed_in": "PBE", "starting_structure": "a measured one from the Crystallography Open Database", "before_relaxation": {"space_group": "P2_1/c", "cell": {"a": 5.21, "b": 8.057, "c": 13.285, "beta": 111.73}, "sites": [["Ca", "4e", 0.0114, 0.1772, 0.2236], ["Cu", "4e", 0.3122, 0.6406, 0.6102], ["P", "4e", 0.3276, 0.202, 0.016], ["P", "4e", 0.4125, 0.028, 0.6648], ["O", "4e", 0.1157, 0.1867, 0.9033], ["O", "4e", 0.1818, 0.045, 0.7071], ["O", "4e", 0.2519, 0.1021, 0.0995], ["O", "4e", 0.3106, 0.1067, 0.5465], ["O", "4e", 0.3269, 0.6207, 0.7653], ["O", "4e", 0.3735, 0.6662, 0.4715], ["O", "4e", 0.4934, 0.6492, 0.1542]]}}, "values": {"volume_Å3_per_atom": 12.32, "density_g_per_cm3": 3.4, "formation_energy_eV_per_atom": -2.17, "band_gap_eV": 0.89, "least_direct_gap_eV": 0.89, "magnetic_order": "antiferromagnetic", "net_spin_moment_μB_per_formula_unit": 0.0, "largest_atomic_spin_moment_μB": 0.64}, "measured": ["Measured at an unlisted temperature: a = 5.210 Å, b = 8.057 Å, c = 13.285 Å and β = 111.73° (Riou and Goreaud, Acta Crystallographica C, 1990; COD 1001428). The relaxed volume is 4.7% larger. In the measured cell, the relaxed fractional coordinates put every atom within 0.07 Å of its measured place."], "notes_on_the_results": {"notes": ["Relaxed CaCuP₂O₇: space group P2_1/c, 44 atoms in the primitive cell, 12.32 Å³ per atom, 3.40 g/cm³", "Neighbours: Ca has 8 O at 2.42 to 2.93 Å [1 more O at 3.47 Å]. Cu has 5 O at 1.96 to 2.28 Å [distorted CuO₅ square pyramid]. P1 and P2 have 4 O at 1.52 to 1.63 Å. O1 has 1 P at 1.52 Å, 1 Cu at 2.28 Å and 1 Ca at 2.46 Å. O2 has 1 P at 1.53 Å and 2 Ca at 2.42 and 2.46 Å. O3, O6 and O7 have 1 P at 1.53 to 1.55 Å, 1 Cu at 1.96 to 2.00 Å (P–O–Cu 115 to 136°) and 1 Ca at 2.49 to 2.75 Å. O4 has 2 P at 1.61 and 1.63 Å (128° apart). O5 has 1 P at 1.55 Å, 1 Cu at 2.06 Å (P–O–Cu 109°) and 2 Ca at 2.46 and 2.93 Å. The shortest Ca–Cu distance is 3.58 Å.", "Formation energy: −2.170 eV per atom, from fcc Ca (space group Fm-3m), fcc Cu (space group Fm-3m), black P (space group Cmce; measured enthalpies usually start from red P or else from white P, which lies higher) and O₂ molecules.", "Magnetism: antiferromagnetic, with no net moment. Spins are parallel out to 5.31 Å, and opposed in all of the Cu–Cu pairs at 5.40 Å and in none at 6.88 Å. The spins form (001) layers 2.8 to 3.5 Å apart, two up and two down. The moments within atomic spheres, whose radii are about 0.4 of each atom's shortest bond and so grow with it, are Cu ±0.64, O3 ±0.06, O5 ±0.04, O6 ±0.06, O7 ±0.05 μB.", "This is the lowest state found from 14 collinear starts. On the structure relaxed from parallel spins, rougher runs with fewer k-points give the states these energies in meV per Cu, by the share of Cu–Cu pairs that are opposed: this order (none at 4.27 Å, none at 4.67 Å and all at 5.40 Å), −1.8; all at 4.27 Å, none at 4.67 Å and all at 5.40 Å, −1.5; none at 4.27 Å, none at 4.67 Å and half at 5.40 Å, −0.8; all at 4.27 Å, all at 4.67 Å and all at 5.40 Å, −0.7; parallel, 0. With the full k-points, and relaxed only where that promised a gain, this state lies 1.8 meV per Cu below parallel spins. Relaxing this order promised next to no gain, so its structure is the one to which the parallel start relaxed. The list leaves out further states, from −0.6 up.", "Band gap (PBE): 0.89 eV, direct, at the zone-boundary point k = (0.5, 0.5, −0.5). Here k is in the reciprocal axes of the conventional cell."]}, "run_times": {"this_calculation": ["The learned potential PET-MAD, first guess at the structure, which DFT may not use (44 atoms): 16 s on 4 vCPUs (Intel Xeon).", "PBE single point, 21 runs (spin-polarised): from 8 s (44 atoms, 24 k-points, light settings) to 69 s (44 atoms, 72 k-points) on 16 vCPUs, summing to 8.5 min.", "PBE single point (44 atoms, 24 k-points, light settings): 29 s on 4 vCPUs (Intel Xeon).", "PBE relaxation (44 atoms, 36 k-points, spin-polarised, 7 steps): 92 s on 16 vCPUs (AMD EPYC).", "PBE single point with band energies, 2 runs (44 atoms, 72 k-points, spin-polarised): 41 s (bands at 46 k-points) and 84 s (bands at 154 k-points) on 16 vCPUs (AMD EPYC).", "Together these used 3.3 vCPU-hours."]}}